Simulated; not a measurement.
{"formula": "BaCoO2", "space_group": "P3_121", "property": "surface energy and band edges", "of": {"face": "(1 0 -1 0)", "termination": "CoO, with Ba at 0.38 Å beneath it as cut"}, "method": {"name": "r²SCAN+U (U = 2.3 eV on Co) on a slab", "program": "dft", "known_error": "Magnets with a gap are untested, and on ten faces of other crystals ionisation energies were on average 0.8 eV too low in r²SCAN and 0.4 eV off in HSE06, and up to 1.7 and 1.1 too low. No slab in those tests had a U."}, "notes": ["The slab was started in the crystal's magnetic order, and no other was tried at the face.", "The band edges are the crystal's own, and leave out the face's states in the gap.", "The moments are sizes, for each element's outermost atoms, however deep those lie. Each is within a sphere whose radius is about 0.4 of its atom's shortest bond, so a change in that bond at the face changes the value by that alone.", "The cut breaks 20.2 Ba–O (2.69 to 3.26 Å) and 10.1 Co–O (2.02 Å) bonds per nm², for the two new faces together.", "The slab is bare and stoichiometric. A learned potential (PET-OMat) chose its cut and starting positions, from which r²SCAN+U relaxed it, with its middle held. A reconstruction may have been missed.", "The remaining notes are on the crystal's structure and ground state.", "In our tests on oxides, the gap in r²SCAN with a U missed measured ones by 0.5 eV on average, and was about as often too wide as too narrow.", "r²SCAN+U can choose the wrong magnetic order, or give one to a crystal that really has none."], "caution": "Some of these results are doubtful; see the notes after them.", "values": {"surface_energy_J_per_m2": 1.06, "ionisation_energy_eV": 3.42, "electron_affinity_eV": 1.51, "gap_at_face_eV": 1.04, "empty_surface_states_below_conduction_bottom_eV": 0.87, "tensile_surface_stress_averaged_over_directions_N_per_m": -0.8, "outer_atoms_move_out_from_slab_middle_A": {"Co": -0.44, "O": -0.01}, "moment_within_spheres_of_topmost_atoms_μB": {"Co": 2.22}, "their_moment_within_spheres_in_the_crystal_μB": {"Co": 2.38}}, "structure": {"cell": {"a": 5.886, "c": 6.731}, "sites": [["Ba", "3a", 0.346, 0, "1/3"], ["Co", "3b", 0.4152, 0, "5/6"], ["O", "6c", 0.1258, 0.7001, 0.959]], "relaxed_in": "r²SCAN+U (U = 2.3 eV on Co)", "starting_structure": "a calculated one from the Materials Project", "slab": {"atoms": 72, "thickness_A": 15.3, "surface_cell": {"a": 5.89, "b": 13.46, "gamma": 90.0}}}, "ground_state": {"method": "r²SCAN+U", "program": "dft", "energy_above_hull_meV_per_atom": 0, "magnetic_order": "antiferromagnetic"}, "notes_on_the_results": {"notes": ["Those differ slightly, which adds to the error of any difference between the runs, and can by itself fail a check.", "A calculation of the band edges in HSE06 failed.", "In the slab's middle, the orbitals that have a U started from the crystal's own filling. Near its faces they went on from a thinner slab's, which had started from that too. The free atoms were slightly shaken. Some or all of the outer Co ions ended in another filling than the crystal's. The outer ions' other fillings weren't searched, and one may lie lower.", "Another cut of this face gives 0.92 J/m², as the mean of its two sides.", "Another cut of this face gives 0.98 J/m², as the mean of its two sides."]}, "run_times": {"this_property": ["The learned potential PET-OMat, first guess at the structure, which DFT may not use (24 atoms): 13 s on 4 vCPUs (Intel Xeon).", "The learned potential PET-OMat, screening and relaxations of candidate slabs, 4 runs: from 76 s (at most 96 atoms, 1 face) to 4.2 min (at most 96 atoms, 10 faces) on 16 vCPUs (AMD EPYC), summing to 11 min.", "r²SCAN+U relaxation in a fixed cell, 14 runs (spin-polarised): from 33 s (24 atoms, 36 k-points, 5 steps) to 14 min (144 atoms, 3 k-points, cell with vacuum, 6 steps) on 16 vCPUs, summing to 90 min.", "r²SCAN+U single point, 3 runs (24 atoms, spin-polarised): from 40 s (36 k-points) to 1.7 min (48 k-points) on 4 vCPUs, summing to 3.0 min.", "r²SCAN+U single point, 19 runs (spin-polarised, cell with vacuum): from 26 s (48 atoms, 3 k-points) to 8.7 min (120 atoms, 8 k-points) on 16 vCPUs, summing to 53 min.", "r²SCAN+U single point with band energies, 6 runs (spin-polarised, cell with vacuum): from 9.0 min (72 atoms, 8 k-points, bands at 22 k-points) to 55 min (120 atoms, 8 k-points, bands at 22 k-points) on 16 vCPUs (Intel Xeon), summing to 2.5 h.", "r²SCAN+U single point with band energies (24 atoms, 36 k-points, bands at 1 k-point, spin-polarised): 35 s on 4 vCPUs (Intel Xeon).", "HSE06 single point (24 atoms, 36 k-points, spin-polarised): 77 s on 16 vCPUs (Intel Xeon).", "HSE06 single point, out of memory (96 atoms, 3 k-points, spin-polarised, cell with vacuum): 11 s on 16 vCPUs (AMD EPYC).", "HSE06 single point, 2 runs (48 atoms, 3 k-points, spin-polarised, cell with vacuum): 42 min to 2.5 h each on 16 vCPUs (AMD EPYC).", "HSE06 single point (72 atoms, 3 k-points, spin-polarised, cell with vacuum): 5.3 h on 32 vCPUs (Intel Xeon).", "r²SCAN+U single point, with its SCF unconverged (72 atoms, 8 k-points, spin-polarised, cell with vacuum): 34 min on 16 vCPUs (Intel Xeon).", "r²SCAN+U single point (72 atoms, 8 k-points, spin-polarised, cell with vacuum): 2.8 h on 32 vCPUs (Intel Xeon).", "HSE06 single point, with its SCF unconverged, 3 runs (48 atoms, 3 k-points, spin-polarised, cell with vacuum): 8.9 to 14 min each on 16 vCPUs, summing to 34 min.", "HSE06 single point, with its SCF unconverged (72 atoms, 3 k-points, spin-polarised, cell with vacuum): 14 min on 32 vCPUs (Intel Xeon).", "r²SCAN+U relaxation in a fixed cell, with its SCF unconverged (72 atoms, 3 k-points, spin-polarised, cell with vacuum): 16 min on 16 vCPUs (Intel Xeon).", "r²SCAN+U relaxation in a fixed cell (72 atoms, 3 k-points, spin-polarised, cell with vacuum, 14 steps): 4.7 h on 32 vCPUs (Intel Xeon).", "HSE06 single point, unfinished (72 atoms, 3 k-points, spin-polarised, cell with vacuum): 5.0 h on 32 vCPUs (Intel Xeon).", "Together these used 732 vCPU-hours.", "These runs were for 6 cuts of its faces together."]}}